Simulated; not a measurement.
{"formula": "Pb7Bi4Se13", "space_group": "C2/m", "property": "an insulator's gap by GW with its levels iterated, and r²SCAN's screening held", "method": {"name": "evGW₀, starting from the crystal as relaxed in r²SCAN+rVV10", "program": "VASP 6.6.1; our DFT code", "as_run": ["evGW₀, by VASP on top of our DFT code's G₀W₀, on the structure that r²SCAN+rVV10 relaxed in our DFT code, without spin–orbit coupling or phonons. The levels in G are iterated, while the orbitals and the screening stay r²SCAN's."], "by_quantity": ["band gap, least direct gap: evGW₀"], "in_general": "The quasiparticle levels are put back into the Green's function until they reproduce themselves, while the orbitals and the screening stay r²SCAN's. That suits s and p semiconductors, and fails where r²SCAN's bands are poor. Spin–orbit coupling and phonons are left out. On nine simple solids it missed measured gaps, with phonons' effect removed, by 0.1 eV on average and 0.4 at worst. Our DFT code calculates the first step and VASP the further cycles. Our own scripts extrapolate the first step in plane waves and k-points, add the cycles' change, and interpolate onto denser bands.", "caveats": ["The real crystal has Pb and Bi partly mixed. This is an ordered model of it."]}, "notes": ["evGW₀, by VASP on top of our DFT code's G₀W₀, on the structure that r²SCAN+rVV10 relaxed in our DFT code, without spin–orbit coupling or phonons. The levels in G are iterated, while the orbitals and the screening stay r²SCAN's.", "Convergence: the first step is our DFT code's, extrapolated in its k-mesh and basis, with a remainder that is fitted to higher cutoffs in small cells. What the cycles add to it is VASP's, on 3 k-points with the screening cut off at 100 eV. The numerical error is about ±0.19 eV, its largest part from interpolating between the mesh's k-points."], "structure": {"cell": {"a": 14.072, "b": 4.229, "c": 23.654, "beta": 96.79}, "sites": [["Pb", "2a", 0, 0, 0], ["Pb", "4i", 0.1472, 0, 0.5414], ["Pb", "4i", 0.2611, 0, 0.2844], ["Pb", "4i", 0.4799, 0, 0.163], ["Bi", "4i", 0.2571, 0, 0.9138], ["Bi", "4i", 0.4407, 0, 0.6234], ["Se", "2d", 0, 0.5, 0.5], ["Se", "4i", 0.0784, 0, 0.6518], ["Se", "4i", 0.1207, 0, 0.1178], ["Se", "4i", 0.1514, 0, 0.8071], ["Se", "4i", 0.2082, 0, 0.408], ["Se", "4i", 0.3672, 0, 0.0402], ["Se", "4i", 0.3834, 0, 0.7314]], "relaxed_in": "r²SCAN+rVV10", "starting_structure": "a calculated one from the Materials Project"}, "values": {"band_gap_by_evGW₀_in_eV": 1.02, "least_direct_gap_by_evGW₀_in_eV": 1.02}, "notes_on_the_results": {"notes": ["Band gap by evGW₀: 1.02 eV, direct, at the zone-boundary point k = (1, 0, −0.5). Here k is in the reciprocal axes of the conventional cell.", "Between the two edge states r²SCAN gives a gap of 0.77 eV, one step of GW from it gives 0.98 and evGW₀ gives 1.02.", "One step keeps only the share Z of the correction, 0.77 at the top and 0.79 at the bottom, and iterating the levels restores part of the rest.", "Spin–orbit coupling narrows r²SCAN's gap by 0.58 eV, which isn't included."], "on_the_method": {"caveats": ["The numerical error is about ±0.19 eV, its largest part from interpolating between the mesh's k-points."], "uncertainty_of_the_calculation": {"band gap": "0.19 eV"}}}, "run_times": {"this_calculation": ["Our DFT code, G₀W₀@r²SCAN quasiparticle energies with their ground state, 3 runs (24 atoms): from 24 s (3 k-points, 1,770 bands, 100 eV screening cutoff) to 47 s (5 k-points, 1,770 bands, 100 eV screening cutoff) on 16 vCPUs, summing to 1.9 min.", "Our DFT code, G₀W₀@r²SCAN quasiparticle energies with their ground state, 3 runs (24 atoms): from 67 s (3 k-points, 3,591 bands, 165 eV screening cutoff) to 5.7 min (3 k-points, 6,880 bands, 260 eV screening cutoff) on 60 vCPUs (AMD EPYC), summing to 8.0 min.", "Our DFT code, r²SCAN+rVV10 single point with band energies (24 atoms, 40 k-points, bands at 3 k-points): 14 s on 16 vCPUs (Intel Xeon).", "Our DFT code, r²SCAN single point (24 atoms, 20 k-points): 25 s on 4 vCPUs (AMD EPYC).", "Our DFT code, r²SCAN single point (24 atoms, 80 k-points): 26 s on 16 vCPUs (AMD EPYC).", "Our DFT code, r²SCAN single point with band energies, 4 runs (24 atoms, 40 k-points): from 14 s (bands at 11 k-points) to 45 s (bands at 98 k-points) on 16 vCPUs, summing to 92 s.", "Our DFT code, r²SCAN+SOC single point with band energies, 2 runs (24 atoms, 40 k-points): 60 s (with a search for the band edges over many further k-points) and 63 s (bands at 9 k-points) on 16 vCPUs."]}}